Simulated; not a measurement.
{"formula": "SrPdAu2", "space_group": "R-3m", "property": "electric field gradients and quadrupole couplings", "method": {"name": "r²SCAN", "program": "our DFT code", "known_error": "These runs use's own PAW data, which differ from the ground state's."}, "notes": ["The gradients are for atoms at rest. Vzz is the tensor's principal value of largest size. A coupling is the size of eQVzz/h, for the isotope's tabulated quadrupole moment Q (Stone, IAEA, INDC(NDS)-0833, 2021). A site's number counts its element's sites in the structure's order.", "Spin–orbit coupling is left out, which can move the gradients at and beside Au. In our tests it moved some heavy elements' by next to nothing, and Bi's in Bi₂Se₃ by over half."], "caution": "Some of these results are doubtful; see the notes after them.", "structure": {"cell": {"a": 5.636, "c": 27.504}, "sites": [["Sr", "3a", 0, 0, 0], ["Sr", "6c", 0, 0, 0.1412], ["Pd", "3b", 0, 0, 0.5], ["Pd", "6c", 0, 0, 0.3327], ["Au", "18h", 0.1659, 0.8341, 0.2506]], "relaxed_in": "r²SCAN", "starting_structure": "a calculated one from the Alexandria database"}, "values": {"sites": {"Sr1": {"Vzz_1e21_V_per_m2": 7.31, "asymmetry": 0.0, "isotope": "87Sr", "quadrupole_coupling_size_MHz": 53.9, "highest_NQR_line_MHz": 8.99}, "Sr2": {"Vzz_1e21_V_per_m2": 0.17, "asymmetry": 0.0, "isotope": "87Sr", "quadrupole_coupling_size_MHz": 1.26, "highest_NQR_line_MHz": 0.21}, "Pd1": {"Vzz_1e21_V_per_m2": -9.43, "asymmetry": 0.0, "isotope": "105Pd", "quadrupole_coupling_size_MHz": 150, "highest_NQR_line_MHz": 45.1}, "Pd2": {"Vzz_1e21_V_per_m2": -5.28, "asymmetry": 0.0, "isotope": "105Pd", "quadrupole_coupling_size_MHz": 84.3, "highest_NQR_line_MHz": 25.3}, "Au": {"Vzz_1e21_V_per_m2": -23.9, "asymmetry": 0.74, "Vzz_axis": "at 41° to its shortest bond (to Pd)", "isotope": "197Au", "quadrupole_coupling_size_MHz": 317, "highest_NQR_line_MHz": 172}}}, "ground_state": {"method": "r²SCAN", "program": "our DFT code", "energy_above_hull_meV_per_atom": 33, "magnetic_order": "none"}, "notes_on_the_results": {"notes": ["By Löwdin's projections in our DFT code, Au's d orbitals hold 9.68 electrons, and dxy + dx²−y² − (dxz + dyz)/2 − dz² is +0.03, with z along the axis of Vzz. These counts move charge from anions to cations, so they compare only between sites with like neighbours, and to about 0.03 electron. A positive imbalance makes Vzz more positive, but uneven p orbitals, which aren't counted, often outweigh it.", "The gradient at Pd1 and Pd2 is what is left of large parts that cancel. In our repeats of gradients over 0.3 × 10²¹ V/m² that passed our other checks, our DFT code's and VASP's sizes differed by over a quarter at 3 of 36 sites of Pd.", "The gradient at Au is less sure than the known error says. Those of linear gold(I) were 11 to 38% too small, and those of square-planar gold(III) up to 1.9 mm/s off, most of all where the measured one is near zero.", "At Sr1, Sr2, Pd1 and Pd2, a coarser mesh of k-points may change the gradient by up to a quarter, or by 0.04 × 10²¹ V/m² where it is small."]}, "run_times": {"this_property": ["Our DFT code, r²SCAN single point with electric field gradients (12 atoms, 864 k-points): 46 s on 4 vCPUs (Intel Xeon).", "Our DFT code, r²SCAN single point with electric field gradients on a coarser k-mesh as a check (12 atoms, 392 k-points): 22 s on 4 vCPUs (Intel Xeon).", "Our DFT code, r²SCAN single point (12 atoms, 392 k-points): 37 s on 4 vCPUs (AMD EPYC).", "Together these used 7.0 vCPU-minutes."]}}